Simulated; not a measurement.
{"formula": "K2SrSnCl6", "space_group": "R3", "property": "spin–orbit splittings at the band edges", "method": {"name": "r²SCAN with spin–orbit coupling", "program": "dft", "known_error": "In our tests on 11 semiconductors with no atom heavier than tellurium, r²SCAN's split-off energies were typically 5% under the measured ones (in Carrier and Wei, arXiv:cond-mat/0403409), while its gaps are usually too narrow, and its spin splittings have had only one test against measurement (Sakano et al., arXiv:1205.3005)."}, "notes": ["The bands, and so the gap, were made self-consistent with spin–orbit coupling, with no atom moved.", "Coordinates of k are in the reciprocal axes of the conventional cell.", "The remaining notes are on the crystal's structure and ground state.", "The gap of a halide in r²SCAN+rVV10 is typically 25 to 35% too narrow, by our tests."], "structure": {"cell": {"a": 7.648, "c": 18.825}, "sites": [["K", "3a", 0, 0, 0], ["K", "3a", 0, 0, 0.5005], ["Sr", "3a", 0, 0, 0.2193], ["Sn", "3a", 0, 0, 0.7185], ["Cl", "9b", 0.0636, 0.3575, 0.7888], ["Cl", "9b", 0.0702, 0.7105, 0.2916]], "relaxed_in": "r²SCAN+rVV10", "starting_structure": "a calculated one from the Alexandria database"}, "values": {"r²SCAN_gap_without_the_coupling_eV": 4.1, "r²SCAN_gap_with_the_coupling_eV": 3.99, "valence_top_at": "zone-boundary point k = (0, 0, 1.5)", "conduction_bottom_at": "near k = (0.02, 0.04, 1.48)", "valence_spin_splitting_meV": 0, "valence_spin_splitting_coefficient_α_eV_Å": "under 0.05", "conduction_spin_splitting_meV": 28, "conduction_spin_splitting_coefficient_α_eV_Å": 0.27}, "ground_state": {"method": "r²SCAN+rVV10", "program": "dft", "energy_above_hull_meV_per_atom": 58, "magnetic_order": "none"}, "notes_on_the_results": {"notes": ["Without the coupling, the conduction edge at the zone-boundary point k = (0, 0, 1.5) has three levels within 508 meV. With it, the second pair of levels there lies 523 meV higher than the first, and the third 745 meV higher. The closest fit to one threefold level has a split-off energy of 428 meV. That doesn't count as a value, since levels so far apart may be unrelated, and fit by chance.", "Without the coupling, the valence edge isn't a threefold level that lies clear of the other bands, so it gets no split-off energy.", "Spins at the valence edge: the band's two branches lie within 1 meV of each other. Near the zone-boundary point k = (0, 0, 1.5) they have no splitting that is linear in k, or one with a coefficient under 0.05 eV Å. The fit gives about 0.022, which is too small to be resolved here.", "Spins at the conduction edge: the band's two branches lie 28 meV apart. The edge lies 0.053 Å⁻¹ from the zone-boundary point k = (0, 0, 1.5), where time reversal makes them meet, and 7.0 meV lower than the band there. Near that point they part by 2αk, with a linear coefficient α of 0.27 eV Å across [0 0 1] and 0.06 along it. The spins mix Rashba's pattern with a radial one. Their component along any one axis makes up at most 49% of their squared length, with each direction of k weighted by its splitting squared. Rashba's pattern makes up 76% of the spins' squared length, with the same weights."]}, "run_times": {"this_property": ["r²SCAN single point, 2 runs (10 atoms): 14 s (3×3×3 k-mesh) and 21 s (5×5×5 k-mesh) on 4 vCPUs (Intel Xeon).", "r²SCAN single point with band energies, 2 runs (10 atoms, 3×3×3 k-mesh): 10 s (bands at 3 k-points) and 41 s (bands at 41 k-points) on 4 vCPUs (Intel Xeon).", "r²SCAN+SOC single point with band energies (10 atoms, 3×3×3 k-mesh, with a search for the band edges over many further k-points): 16 s on 16 vCPUs (AMD EPYC).", "Together these used 10 vCPU-minutes."]}}